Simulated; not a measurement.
{"material": "amorphous SiO₂/largely crystalline HfO₂ with an oxide layer of 75% Ge and 25% Mg", "family": "dipole layers between amorphous silica and largely crystalline hafnia", "design": {"dopant": "Mg", "codopant": "Ge", "share": 75}, "added_cations_1e14_per_cm2": {"Ge": 5.44, "Mg": 1.81}, "method": "Learned potentials made this structure. NEP89 quenched the two films, and PET-MAD relaxed them, and then, with every mass set to 25 u, melted the middle of the stack at 5000 K, held it at 3200 K for 4.5 ps, cooled it to 1400 K in 9 ps and then to 100 K, and relaxed it. r²SCAN at 500 eV (PAW, Γ point, dipole correction) then relaxed it for up to 12 steps, towards 0.12 eV/Å. Atoms tagged 0 stayed where the potentials put them, and those tagged 2 moved as one body. The undoped stacks' and crystalline oxides' values were calculated beforehand in the DFT code, with the same PAW files. A threshold shift is the vacuum step of a blank, which is the same stack with a layer of HfO₂, less this stack's.", "check_against_measurements": "This method missed its check: for six elements, differences between mean shifts were 0.32 V off, where 0.25 was allowed and predicting no change gives 0.44. That supports a large change's direction, and not its size. The other quantities are unchecked. No measured shift was compared for Ge.", "limits": "There is no silicon channel, gate metal or fixed charge, and the layer was put at the interface by hand. The potentials have no explicit long-range electrostatics. PET-MAD's energies favour large dipoles more than r²SCAN's do, so it probably exaggerates differences between layers. The slab's free faces can set its gap. The melt's height is fixed by an assumed volume for each oxide, which the added thickness mostly repeats.", "note": "This is one small glass. Its step scatters from glass to glass by 0.6 to 1.2 V, depending on the layer, so only the mean of many is a prediction. A state's shares are as the DFT code divides it among the atoms, and another division would give other shares.", "zero_of_the_shifts": "The blank only adds HfO₂ to HfO₂, which should shift nothing, yet its vacuum step lies 0.26 ± 0.05 V from that of the stack with no layer, for an unknown cause. So the zero of these shifts is unsure by about that much, and those from the blank were mostly more negative than the measured ones. This layer's mean shift is negative from the blank and positive from the stack with no layer, so the calculation doesn't show which way it moves a threshold.", "threshold_shift_of_all_cells_V": {"mean": -0.193, "standard_error": 0.07, "cells": 127, "mean_from_the_stack_with_no_layer": 0.063}, "r2SCAN": {"vacuum_step_hafnia_less_silica_eV": -2.958, "slab_gap_eV": 2.258, "highest_filled_state_shares": {"O": 0.94, "Si": 0.04, "Hf": 0.0, "Mg": 0.01, "Ge": 0.01}, "lowest_empty_state_shares": {"O": 0.38, "Si": 0.0, "Hf": 0.61, "Mg": 0.0, "Ge": 0.0}, "threshold_shift_V": 1.133, "largest_force_left_eV_per_angstrom": 0.056, "dopants": {"Ge": {"effective_coordination_number": 4.04, "oxygen_bond_angstrom": 1.754, "share_of_its_oxygens_on_Si": 0.55, "share_of_its_oxygens_on_Hf": 0.36}, "Mg": {"effective_coordination_number": 3.77, "oxygen_bond_angstrom": 1.945, "share_of_its_oxygens_on_Si": 0.25, "share_of_its_oxygens_on_Hf": 0.5}}, "Si_O_Si_bridges": 38, "oxygens_on_one_Si": 20, "O_O_bonds": 0}, "structure_from_the_learned_potentials": {"cell_angstrom": [10.5, 10.5, 29.0], "elements": "O Si O O O O O O Si Si O O O Si O O O Si O O Si O O O Si Si O Si Si Si Si O O O O O O Si Si O Si O Si O O O O O Si Si O O O Si O O O Si O O Si O Si O O Si Si O O O O O Hf O O O Hf O O O O O O O O O Hf O Hf O O O O O O O Hf O O O O O Hf O Hf O O O Hf O Hf Hf Hf O O O Hf O Hf Hf O O O Hf Hf O Hf O Hf O O Hf O O O Hf O Hf Hf Hf O Hf O O Mg O O Ge Ge O Ge O O Ge O Ge O O O O Ge O O Mg O O", "tags": "1100001100011111010100011011000110001000100101011100010010010101011010002121112222112222121221221112211112122222121211112112212221221111121221111111111111111111111111", "positions_angstrom": [[2.586, 2.978, 10.799], [0.755, 1.127, 9.344], [7.84, 9.416, 5.763], [8.157, 5.403, 7.552], [1.144, 0.239, 6.01], [3.814, 4.537, 5.75], [6.497, 8.974, 10.581], [6.451, 0.962, 9.905], [5.002, 1.686, 6.286], [2.759, 5.348, 6.713], [5.724, 2.92, 5.54], [4.271, 4.407, 15.093], [4.22, 9.942, 9.534], [7.087, 1.554, 13.767], [3.723, 10.198, 12.242], [0.294, 8.221, 12.892], [7.448, 3.324, 9.061], [10.066, 5.03, 11.363], [1.737, 1.59, 8.132], [8.234, 0.893, 14.773], [8.158, 5.497, 5.925], [0.932, 2.723, 5.812], [3.029, 6.828, 6.132], [9.445, 4.817, 9.899], [0.651, 7.862, 11.322], [9.995, 9.21, 8.816], [10.083, 8.573, 10.315], [1.242, 2.633, 11.619], [6.322, 9.556, 6.329], [4.019, 7.942, 6.747], [8.679, 4.283, 8.603], [5.474, 5.865, 10.048], [0.553, 6.276, 11.213], [1.177, 5.092, 6.612], [6.14, 9.698, 7.947], [0.122, 8.522, 5.767], [3.632, 1.798, 14.947], [4.744, 5.787, 8.609], [5.435, 4.437, 5.994], [9.903, 0.354, 8.865], [7.803, 4.329, 13.167], [5.652, 0.36, 5.669], [0.051, 3.935, 6.39], [7.766, 2.711, 12.82], [9.838, 3.474, 7.784], [5.082, 3.197, 10.125], [8.956, 8.503, 7.803], [0.219, 2.194, 10.434], [4.781, 2.94, 15.361], [6.135, 2.374, 9.208], [4.578, 7.365, 8.184], [5.369, 8.294, 5.915], [9.338, 4.465, 5.436], [8.219, 7.745, 16.412], [8.583, 6.984, 5.525], [2.973, 9.179, 6.657], [1.631, 0.207, 10.351], [1.333, 9.26, 6.614], [5.412, 1.902, 7.831], [6.369, 4.958, 12.832], [9.041, 8.372, 6.181], [6.259, 0.344, 13.224], [1.845, 1.586, 6.512], [2.212, 8.186, 10.999], [5.596, 4.886, 7.556], [4.048, 3.397, 11.334], [5.899, 9.954, 9.523], [3.397, 1.702, 6.103], [6.183, 2.481, 14.804], [3.217, 5.222, 8.296], [0.969, 8.95, 8.17], [6.674, 5.241, 5.295], [6.357, 7.874, 23.278], [0.716, 2.112, 18.984], [10.314, 6.135, 23.652], [3.46, 9.604, 19.858], [4.14, 0.381, 16.556], [9.054, 2.784, 20.072], [2.255, 9.631, 23.699], [5.06, 9.623, 23.648], [2.574, 4.376, 21.875], [10.354, 4.387, 21.688], [6.573, 7.616, 18.965], [8.806, 9.464, 20.011], [2.256, 6.125, 23.693], [7.83, 0.877, 21.887], [6.356, 0.874, 23.275], [7.502, 9.628, 23.705], [10.446, 4.201, 19.55], [10.361, 0.878, 21.691], [9.004, 7.792, 15.016], [10.306, 2.638, 23.642], [2.58, 0.876, 21.884], [1.075, 8.789, 15.522], [5.111, 7.868, 21.69], [7.832, 7.881, 21.894], [2.34, 0.788, 19.586], [1.828, 4.511, 19.168], [7.577, 2.536, 17.138], [5.103, 4.373, 21.682], [2.25, 2.63, 23.694], [2.55, 0.854, 17.568], [7.257, 9.475, 18.453], [6.104, 4.345, 18.846], [7.498, 5.885, 18.611], [10.362, 7.892, 21.699], [5.629, 0.208, 17.854], [7.826, 4.382, 21.882], [3.694, 6.125, 22.165], [7.497, 2.627, 23.693], [8.944, 6.131, 22.178], [1.106, 4.38, 23.272], [2.796, 5.428, 15.828], [5.109, 0.87, 21.687], [9.218, 6.132, 19.956], [5.059, 6.119, 23.644], [3.421, 7.798, 18.871], [10.114, 2.426, 16.099], [9.553, 0.889, 19.501], [10.305, 8.074, 19.514], [5.055, 2.626, 23.641], [0.717, 10.017, 19.518], [7.403, 0.904, 19.348], [1.112, 7.881, 23.282], [1.107, 0.88, 23.276], [3.887, 6.243, 20.078], [3.696, 9.626, 22.17], [7.502, 6.124, 23.703], [8.94, 2.631, 22.168], [3.631, 5.858, 17.581], [10.312, 9.639, 23.662], [3.69, 2.627, 22.164], [3.69, 2.48, 19.842], [3.604, 8.806, 17.037], [9.117, 0.264, 17.56], [6.248, 2.244, 18.479], [9.442, 4.725, 17.852], [6.352, 4.375, 23.27], [9.942, 4.483, 15.922], [8.948, 9.631, 22.182], [2.581, 7.879, 21.887], [3.796, 4.509, 19.197], [4.735, 2.512, 16.98], [1.491, 4.007, 16.291], [5.793, 9.229, 12.328], [0.62, 6.041, 15.114], [8.82, 5.282, 12.333], [8.69, 1.444, 16.322], [5.282, 5.987, 11.839], [3.138, 7.051, 14.762], [3.373, 1.138, 13.209], [4.416, 2.394, 12.57], [8.452, 4.401, 14.68], [2.814, 8.576, 15.414], [1.694, 1.657, 12.882], [0.159, 7.656, 14.52], [7.178, 8.962, 16.524], [0.454, 3.923, 12.184], [9.113, 7.945, 17.836], [3.581, 9.988, 14.781], [2.989, 9.711, 10.689], [5.129, 7.474, 12.598], [7.577, 6.272, 16.678], [1.295, 2.25, 17.037], [3.894, 4.895, 11.905], [1.543, 7.475, 18.829]]}, "structure_after_r2SCAN": {"cell_angstrom": [10.5, 10.5, 29.0], "elements": "O Si O O O O O O Si Si O O O Si O O O Si O O Si O O O Si Si O Si Si Si Si O O O O O O Si Si O Si O Si O O O O O Si Si O O O Si O O O Si O O Si O Si O O Si Si O O O O O Hf O O O Hf O O O O O O O O O Hf O Hf O O O O O O O Hf O O O O O Hf O Hf O O O Hf O Hf Hf Hf O O O Hf O Hf Hf O O O Hf Hf O Hf O Hf O O Hf O O O Hf O Hf Hf Hf O Hf O O Mg O O Ge Ge O Ge O O Ge O Ge O O O O Ge O O Mg O O", "tags": "1100001100011111010100011011000110001000100101011100010010010101011010002121112222112222121221221112211112122222121211112112212221221111121221111111111111111111111111", "positions_angstrom": [[2.443, 3.076, 10.743], [0.723, 1.165, 9.326], [7.84, 9.416, 5.763], [8.157, 5.403, 7.552], [1.144, 0.239, 6.01], [3.814, 4.537, 5.75], [6.432, 9.05, 10.633], [6.398, 0.997, 9.924], [5.002, 1.686, 6.286], [2.759, 5.348, 6.713], [5.724, 2.92, 5.54], [3.956, 4.857, 14.962], [4.177, 9.96, 9.498], [6.734, 1.831, 13.74], [3.615, 10.3, 12.183], [0.177, 8.568, 12.837], [7.448, 3.324, 9.061], [9.945, 5.12, 11.368], [1.737, 1.59, 8.132], [7.939, 1.279, 14.744], [8.158, 5.497, 5.925], [0.932, 2.723, 5.812], [3.029, 6.828, 6.132], [9.46, 4.914, 9.858], [0.567, 7.966, 11.346], [9.995, 9.21, 8.816], [9.999, 8.574, 10.298], [1.103, 2.712, 11.567], [6.322, 9.556, 6.329], [4.019, 7.942, 6.747], [8.679, 4.283, 8.603], [5.466, 5.893, 10.048], [0.426, 6.381, 11.447], [1.177, 5.092, 6.612], [6.14, 9.698, 7.947], [0.122, 8.522, 5.767], [3.302, 2.244, 14.878], [4.744, 5.787, 8.609], [5.435, 4.437, 5.994], [9.903, 0.354, 8.865], [7.549, 4.564, 13.112], [5.652, 0.36, 5.669], [0.051, 3.935, 6.39], [7.422, 2.958, 12.774], [9.838, 3.474, 7.784], [5.006, 3.236, 10.083], [8.956, 8.503, 7.803], [0.118, 2.241, 10.374], [4.444, 3.38, 15.237], [6.104, 2.404, 9.205], [4.578, 7.365, 8.184], [5.369, 8.294, 5.915], [9.338, 4.465, 5.436], [7.841, 8.321, 16.299], [8.583, 6.984, 5.525], [2.973, 9.179, 6.657], [1.587, 0.266, 10.356], [1.333, 9.26, 6.614], [5.412, 1.902, 7.831], [6.152, 5.285, 12.884], [9.041, 8.372, 6.181], [5.953, 0.547, 13.3], [1.845, 1.586, 6.512], [2.119, 8.232, 10.97], [5.596, 4.886, 7.556], [3.919, 3.483, 11.244], [5.861, 9.985, 9.514], [3.397, 1.702, 6.103], [5.843, 2.798, 14.77], [3.217, 5.222, 8.296], [0.969, 8.95, 8.17], [6.674, 5.241, 5.295], [5.835, 8.495, 23.207], [0.27, 2.706, 18.922], [9.791, 6.757, 23.58], [2.989, 10.198, 19.81], [3.75, 0.932, 16.49], [8.579, 3.397, 20.001], [1.733, 10.253, 23.628], [4.538, 10.244, 23.577], [2.052, 4.998, 21.804], [9.832, 5.008, 21.617], [6.149, 8.193, 18.849], [8.342, 10.054, 19.945], [1.734, 6.747, 23.622], [7.307, 1.498, 21.816], [5.833, 1.496, 23.204], [6.979, 10.249, 23.634], [9.968, 4.82, 19.483], [9.838, 1.5, 21.62], [8.685, 8.348, 14.932], [9.783, 3.26, 23.571], [2.057, 1.498, 21.812], [0.75, 9.284, 15.465], [4.588, 8.49, 21.619], [7.31, 8.503, 21.823], [1.874, 1.393, 19.527], [1.344, 5.139, 19.12], [7.227, 3.068, 17.041], [4.581, 4.994, 21.611], [1.727, 3.252, 23.622], [2.172, 1.387, 17.53], [6.844, 10.064, 18.339], [5.684, 4.929, 18.739], [7.069, 6.472, 18.475], [9.84, 8.514, 21.628], [5.227, 0.773, 17.788], [7.304, 5.004, 21.811], [3.172, 6.747, 22.094], [6.974, 3.249, 23.622], [8.422, 6.753, 22.107], [0.584, 5.001, 23.2], [2.474, 5.892, 15.675], [4.587, 1.491, 21.616], [8.747, 6.727, 19.877], [4.536, 6.74, 23.572], [2.995, 8.421, 18.809], [9.775, 2.914, 16.07], [9.098, 1.494, 19.443], [9.854, 8.684, 19.44], [4.532, 3.248, 23.57], [0.254, 10.618, 19.502], [6.98, 1.498, 19.271], [0.59, 8.503, 23.21], [0.584, 1.502, 23.205], [3.384, 6.844, 19.997], [3.173, 10.248, 22.099], [6.979, 6.746, 23.632], [8.417, 3.253, 22.097], [3.189, 6.366, 17.466], [9.789, 10.261, 23.591], [3.168, 3.248, 22.093], [3.155, 3.104, 19.801], [3.22, 9.35, 16.942], [8.704, 0.791, 17.525], [5.874, 2.849, 18.356], [9.022, 5.297, 17.756], [5.83, 4.997, 23.199], [9.622, 4.967, 15.868], [8.426, 10.253, 22.111], [2.058, 8.5, 21.816], [3.314, 5.112, 19.109], [4.364, 3.056, 16.896], [1.169, 4.505, 16.231], [5.597, 9.403, 12.316], [0.279, 6.529, 15.078], [8.619, 5.371, 12.223], [8.338, 1.952, 16.247], [5.071, 6.162, 11.77], [2.814, 7.548, 14.652], [3.208, 1.236, 13.165], [4.248, 2.504, 12.516], [8.166, 4.725, 14.631], [2.473, 9.057, 15.318], [1.536, 1.728, 12.819], [-0.157, 8.137, 14.462], [6.791, 9.532, 16.415], [0.284, 3.968, 12.17], [8.704, 8.51, 17.746], [3.26, 10.472, 14.676], [2.931, 9.74, 10.644], [4.788, 7.666, 12.46], [7.165, 6.86, 16.552], [0.937, 2.775, 16.989], [3.748, 4.99, 11.791], [1.117, 8.124, 18.782]]}, "run_times": ["melt and quench of 2 cells with the learned potential PET-MAD, 64 runs (166 atoms): 1,960 to 6,501 s each on 4 vCPUs (AMD EPYC, Intel Xeon).", "r²SCAN relaxation, 128 runs (166 atoms): 92 to 930 s each on 16 vCPUs (AMD EPYC, Intel Xeon).", "HSE06 single point, 4 runs (166 atoms): 463 to 975 s each on 16 vCPUs (AMD EPYC, Intel Xeon)."]}